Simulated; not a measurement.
{"formula": "C15H16N2O4S", "space_group": "P-1", "property": "refractive index and optical absorption", "method": {"name": "r²SCAN+rVV10 by independent particles, moved to HSE06's gap, without excitons, local fields, phonons or spin–orbit coupling", "program": "dft", "known_error": "In our tests on three crystals of molecules or rare-gas atoms the refractive index was 6 to 9% too high, partly because their relaxed cells are denser than the measured ones."}, "notes": ["The onsets rest on HSE06's gap, which is too narrow in such crystals, and leave out excitons, which lower a real edge and so take back much of that error, or reverse it. In our two tests, that gap lay 0.3 and 0.4 eV above the measured edge of absorption.", "Coordinates of k are in the reciprocal axes of the conventional cell.", "The remaining notes are on the crystal's structure and ground state.", "In a crystal of molecules, the gap in r²SCAN+rVV10 was typically 35 to 45% narrower than by G₀W₀ in our tests."], "structure": {"cell": {"a": 8.862, "b": 9.368, "c": 9.834, "alpha": 69.36, "beta": 72.02, "gamma": 81.61}, "sites": [["C", "2i", 0.032, 0.3427, 0.3518], ["C", "2i", 0.0659, 0.6601, 0.7483], ["C", "2i", 0.0865, 0.6264, 0.2059], ["C", "2i", 0.1341, 0.1949, 0.3891], ["C", "2i", 0.1514, 0.4692, 0.2787], ["C", "2i", 0.1963, 0.0465, 0.2142], ["C", "2i", 0.2361, 0.2059, 0.4817], ["C", "2i", 0.2221, 0.0534, 0.0542], ["C", "2i", 0.2652, 0.348, 0.4826], ["C", "2i", 0.3008, 0.0748, 0.5703], ["C", "2i", 0.3214, 0.6813, 0.7602], ["C", "2i", 0.3226, 0.293, 0.1436], ["C", "2i", 0.3538, 0.3591, 0.5731], ["C", "2i", 0.3924, 0.0846, 0.6581], ["C", "2i", 0.4181, 0.2274, 0.6594], ["H", "2i", -0.0142, 0.6587, 0.288], ["H", "2i", 0.0462, 0.6431, 0.5434], ["H", "2i", 0.0503, 0.6286, 0.1088], ["H", "2i", 0.0606, 0.0968, 0.4507], ["H", "2i", 0.1293, 0.9871, 0.0567], ["H", "2i", 0.1781, 0.7087, 0.1689], ["H", "2i", 0.2177, 0.1693, -0.0229], ["H", "2i", 0.279, 0.9651, 0.5672], ["H", "2i", 0.2707, 0.7602, 0.8232], ["H", "2i", 0.3356, 0.5672, 0.8386], ["H", "2i", 0.3367, -0.0009, 0.0136], ["H", "2i", 0.367, 0.5105, 0.1048], ["H", "2i", 0.3714, 0.4711, 0.5729], ["H", "2i", 0.4343, 0.7195, 0.6784], ["H", "2i", 0.4433, 0.9822, 0.7258], ["H", "2i", 0.4887, 0.2364, 0.7283], ["O", "2i", 0.0124, 0.653, 0.8794], ["O", "2i", 0.1364, 0.9377, 0.3208], ["O", "2i", 0.2195, 0.6764, 0.6724], ["O", "2i", 0.2078, 0.4817, 0.3967], ["N", "2i", 0.2297, 0.1735, 0.2445], ["N", "2i", 0.2872, 0.4268, 0.1694], ["S", "2i", 0.4812, 0.2732, 0.0032]], "relaxed_in": "r²SCAN+rVV10", "starting_structure": "a measured one from the Crystallography Open Database"}, "values": {"refractive_index_at_long_wavelengths": 1.72, "electronic_permittivity": 2.97, "refractive_index_at_589_nm": 1.76, "refractive_index_at_589_nm_by_polarisation": {"at 14° from a": 1.72, "nearly perpendicular to the ab plane": 1.76, "at 5° from b": 1.81}, "birefringence_at_long_wavelengths": 0.085, "birefringence_at_589_nm": 0.092, "abbe_number": 26, "onset_of_direct_absorption_at_1_per_μm_eV": 4.25, "onset_above_band_gap_eV": 0.03, "onset_of_direct_absorption_at_10_per_μm_eV": 4.51, "direct_absorption_at_589_nm_per_μm": 0, "efficiency_of_an_ideal_solar_cell_0.5_μm_thick_by_direct_absorption_percent": 0.0}, "ground_state": {"method": "r²SCAN+rVV10", "program": "dft", "energy_above_hull_meV_per_atom": 203, "magnetic_order": "none"}, "notes_on_the_results": {"notes": ["Every transition is moved up by 0.86 eV, which makes the least direct gap 4.25 eV, as in HSE06. The band gap in HSE06 is 4.22 eV, and without phonons nothing is absorbed between the two.", "The transition across r²SCAN+rVV10's least direct gap, at a point near k = (0.27, 0.1, 0.43), is weak: its Kane energy 2|p|²/m is 0.04 eV, as a mean over polarisations. The first transition at that point whose mean Kane energy is 1 eV or more lies 1.44 eV higher.", "Some polarisation reaches 1 per μm at 4.25 eV, and at 5.14 eV all of them do, a spread of 0.89 eV. The first polarisation lies at 35° from c and the last at 47° from c, 52° apart. In between, the strongest absorption falls back to 1.2 per μm, at 4.96 eV.", "Up to 11 eV, the mean ε₂, smoothed by 0.1 eV, has 5 peaks, of which the lowest in energy and the most prominent are 2.1 at 4.6 eV, 3.6 at 5.9 eV, 1.4 at 7.8 eV and 1.9 at 9.6 eV."]}, "run_times": {"this_property": ["HSE06 single point with band energies (76 atoms, 8 k-points, bands at 5 k-points): 32 s on 32 vCPUs (Intel Xeon).", "r²SCAN+rVV10 single point with independent-particle optics (76 atoms, 36 k-points, 295 bands, k·p interpolation between the k-points): 1.9 min on 16 vCPUs (Intel Xeon).", "r²SCAN+rVV10 single point with independent-particle optics (76 atoms, 36 k-points, 1 k-point for the optics, 105 empty bands): 60 s on 16 vCPUs (Intel Xeon).", "Together these used 63 vCPU-minutes."]}}